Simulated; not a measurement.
{"formula": "Mg2ZnAs2", "space_group": "P3m1", "property": "relaxed structure and formation energy", "method": {"name": "r²SCAN", "program": "dft", "known_error": "On compounds other than oxides and halides in our tests, it missed measured formation enthalpies by 0.06 eV per atom and volumes by 1.6% on average. Its competing phases and elements may have used any of our builds. Put on one zero, their energies agreed within 0.13 meV per atom in nine of ten, but about one magnetic run in fifty ended in another state."}, "notes": ["A learned potential took the relaxation's first steps, and DFT finished it. No distortion of lower symmetry was looked for, except any that an order of spins or orbitals brings, so the crystal may be unstable against one.", "The hull is built from a list of measured and predicted phases of these elements, in the same method. Most of those were relaxed by a learned potential and then loosely by DFT, which in a few left the potential's cell as it was.", "A label such as Mg1 counts that element's sites, in the structure's order.", "The formation energy is relative to hcp Mg, hcp Zn and black As (not its usual form).", "The relaxed crystal is itself among the listed phases, one from the Materials Project."], "values": {"formation_energy_eV_per_atom": -0.604, "energy_above_hull_meV_per_atom": 9, "cohesive_energy_eV_per_atom": 2.73, "band_gap_eV": 0.97, "gap_is_direct": false, "least_direct_gap_eV": 1.2, "density_g_per_cm3": 4.38, "volume_Å3_per_atom": 20.01, "magnetic_order": "none", "dimensions_of_bonding": 3, "is_polar": true, "nearest_neighbours_Å": {"Zn–As": 2.54, "Mg–As": 2.57}, "neighbours": {"Mg1": "4 As (3 at 2.57 and 1 at 2.64 Å) and 3 Zn at 2.98 Å [MgAs₄ tetrahedron]", "Mg2": "6 As (3 at 2.83 and 3 at 2.91 Å) [MgAs₆ octahedron, angles 87 to 94°]", "Zn": "4 As (3 at 2.54 and 1 at 2.71 Å) and 3 Mg at 2.98 Å [ZnAs₄ tetrahedron]", "As1": "3 Zn at 2.54 Å and 4 Mg (1 at 2.64 and 3 at 2.91 Å)", "As2": "6 Mg (3 at 2.57 and 3 at 2.83 Å) and 1 Zn at 2.71 Å"}, "shortest_distances_of_other_pairs_Å": {"Mg–Mg": 3.42}, "lowest_mixture_of_other_formulas": [{"formula": "Mg3As2", "space_group": "Ia-3", "share_of_atoms": 0.5, "formation_energy_eV_per_atom": -0.794, "structure_is_from": "the Materials Project"}, {"formula": "MgZn2As2", "space_group": "P-3m1", "share_of_atoms": 0.5, "formation_energy_eV_per_atom": -0.433, "structure_is_by_analogy": true}], "energy_above_that_mixture_meV_per_atom": 9}, "structure": {"cell": {"a": 4.142, "c": 6.735}, "sites": [["Mg", "1a", 0, 0, 0], ["Mg", "1b", "1/3", "2/3", 0.3626], ["Zn", "1c", "2/3", "1/3", 0.7362], ["As", "1a", 0, 0, 0.6083], ["As", "1c", "2/3", "1/3", 0.1384]], "relaxed_in": "r²SCAN", "before_relaxation": {"source": "a calculated one from the Materials Project", "space_group": "P3m1", "cell": {"a": 4.142, "c": 6.73}, "sites": [["Mg", "1a", 0, 0, 0], ["Mg", "1b", "1/3", "2/3", 0.3643], ["Zn", "1c", "2/3", "1/3", 0.7374], ["As", "1a", 0, 0, 0.6079], ["As", "1c", "2/3", "1/3", 0.1382]]}}, "notes_on_the_results": {"notes": ["Through its 4 As, Mg1 shares edges with 3 Mg and 3 Zn, and corners with 12 Mg (Mg–As–Mg 108 to 169°). Through its 6 As, Mg2 shares edges with 9 Mg and 3 Zn, and corners with 6 Mg (Mg–As–Mg 125 to 169°) and 6 Zn. Through its 4 As, Zn shares edges with 6 Mg, and corners with 6 Mg and 6 Zn (Zn–As–Zn 109°).", "Learned potentials relaxed some other structures of this formula and put them higher, and DFT didn't calculate them. The nearest are in space groups Ibam and P-3m1, and are estimated to lie about 75 and 200 meV per atom higher.", "No moments survive from a start with parallel spins.", "The band gap is indirect, from Γ to a point near k = (0.43, 0, 0.35). The least direct gap lies at Γ. Here k is in the reciprocal axes of the conventional cell.", "At its size, the gap in r²SCAN is typically 20 to 40% too narrow, by our tests, and can be under half the real one."]}, "run_times": {"relaxation_and_ground_state": ["r²SCAN single point, 2 runs (5 atoms): 5 s (144 k-points, spin-polarised) and 8 s (450 k-points) on 4 vCPUs.", "r²SCAN relaxation (5 atoms, 144 k-points, 6 steps): 10 s on 4 vCPUs (Intel Xeon 6975P-C).", "r²SCAN single point with band energies, 3 runs (5 atoms, 144 k-points): from 4 s (bands at 19 k-points) to 10 s (bands at 83 k-points) on 4 vCPUs, summing to 18 s.", "Together these used 2.7 vCPU-minutes."]}}